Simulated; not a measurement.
{"formula": "NaAgRhF6", "space_group": "P4_2nm", "property": "electric field gradients and quadrupole couplings", "method": {"name": "r²SCAN", "program": "dft", "known_error": "In our tests on 74 crystals, none a known magnet or with a U, 83 quadrupole couplings lay typically 10% from the measured ones, but small ones can be far off, and in four salts with nearly degenerate d orbitals Fe's Mössbauer splittings were mostly 1.6 to 3 times too large."}, "notes": ["The gradients are for atoms at rest. Vzz is the tensor's principal value of largest size. A coupling is the size of eQVzz/h, for the isotope's tabulated quadrupole moment Q (Stone, IAEA, INDC(NDS)-0833, 2021). A site's number counts its element's sites in the structure's order.", "The gradients are those of the magnetic state, whose order, uneven filling of the orbitals or slight distortion can give a site a gradient or an asymmetry that the structure's symmetry forbids. Where it makes a site's atoms differ, the largest is given. An NQR line leaves out the hyperfine field of that order, which would split it.", "The remaining notes are on the crystal's structure and ground state.", "Without a U, r²SCAN can turn an insulating oxide or halide with moments into a metal.", "r²SCAN can give a metal moments that are too large, or that the real one lacks, and can choose the wrong order."], "caution": "Some of these results are doubtful; see the notes after them.", "values": {"sites": {"Na": {"Vzz_1e21_V_per_m2": 0.45, "asymmetry": 0.74, "Vzz_axis": "at right angles to c", "isotope": "23Na", "quadrupole_coupling_size_MHz": 1.13, "highest_NQR_line_MHz": 0.614}, "Ag": {"Vzz_1e21_V_per_m2": 3.2, "asymmetry": 0.84}, "Rh": {"Vzz_1e21_V_per_m2": -10.7, "asymmetry": 0.85}, "F1": {"Vzz_1e21_V_per_m2": 15.7, "asymmetry": 0.27}, "F2": {"Vzz_1e21_V_per_m2": 15.8, "asymmetry": 0.34}, "F3": {"Vzz_1e21_V_per_m2": 16.2, "asymmetry": 0.56}}}, "structure": {"cell": {"a": 4.986, "c": 10.178}, "sites": [["Na", "2a", 0, 0, 0], ["Ag", "2a", 0, 0, 0.3268], ["Rh", "2a", 0, 0, 0.6664], ["F", "4c", 0.1819, 0.1819, 0.8114], ["F", "4c", 0.184, 0.184, 0.5248], ["F", "4c", 0.2261, 0.2261, 0.1607]], "relaxed_in": "r²SCAN", "starting_structure": "a calculated one from the Alexandria database"}, "ground_state": {"method": "r²SCAN", "program": "dft", "energy_above_hull_meV_per_atom": 0, "magnetic_order": "ferromagnetic"}, "notes_on_the_results": {"notes": ["At Ag, Rh, F1, F2 and F3, a coarser mesh of k-points may change the gradient by up to a quarter, or by 0.04 × 10²¹ V/m² where it is small.", "Where the asymmetry is near 1, Vzz's sign and axis say little.", "The remaining notes are on the crystal's structure and ground state.", "The ground state leaves out spin–orbit coupling, which is strong on Rh, and can change or remove the moments, and with them the order and any gap."]}, "run_times": {"this_property": ["r²SCAN single point with electric field gradients, 2 runs (18 atoms, spin-polarised): 69 s (384 k-points) and 1.8 min (810 k-points) on 16 vCPUs (Intel Xeon)."]}}